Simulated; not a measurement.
{"material": "amorphous Si₃₈As₂₉Se₃₃", "nominal_atomic_percent": {"As": 29.0, "Se": 33.0, "Si": 38.0}, "how_its_cells_were_made": "A learned potential (a NEP) cooled 6 melts of about 100 atoms (starting temperature 1200 K) at 0.7 K/ps, under 0.3 GPa, and another, PET-MAD, annealed them. VASP, in r²SCAN+rVV10 without spin, then relaxed each glass's atoms and volume at 0 K. The melts were cooled under a load, which was chosen to bring six trial glasses near their measured densities. So fast a quench leaves more disorder than a real glass has, and the composition may really crystallise or unmix.", "cells": 6, "density": {"method": "The volume that VASP's r²SCAN+rVV10 gave after the learned potential's quench.", "known_error": "It was about 4% under the measured density in 32 chalcogenide glasses and films.", "g_per_cm3": 3.58}, "thermal_conductivity": {"method": "Calculated by the harmonic theory of Allen and Feldman, in r²SCAN+rVV10 without spin, by our plane-wave PAW DFT code. That relaxed each cell's atoms again at its volume, to 0.003 eV/Å, and found its force constants by perturbation theory, at 300 eV and Γ. They were interpolated to 4×4×4 wavevectors, with the long-ranged forces of the Born charges. Those forces are left out in cells 1 and 6, where the filled and empty levels at that k-point, which may be a defect's, lie within 0.5 eV, and the levels there are smeared by 0.05 eV. A mode's diffusivity sums its couplings to the others by the heat flux, and we gave that sum's delta function a Gaussian's standard deviation of 0.57 to 0.62 meV, which is four spacings of the lower half of the modes. The modes have Bose–Einstein statistics, and the structure is frozen at every temperature. Anharmonicity, the long free paths of sound waves, any electrons' heat and a film's interfaces are left out.", "known_error": "It usually reads low, and it failed its check on changes. For about 35 chalcogenide glasses and films at room temperature, it gave a median of about 0.75 of the measured value, and 0.6 to 1.15 for eight in ten. Most bulk selenides read about 0.7, as did Ge₂Sb₂Te₅, the best-measured film, while one laboratory's films and two Te-rich glasses mostly read high. It followed the changes among bulk Ge–Ga–Se glasses, but among like tellurides it did worse than assuming none. Other temperatures are unchecked, and many such glasses soften or crystallise below 600 K.", "numerical_tests": "In tests on about ten chalcogenide cells, another k-point moved the value at 300 K by up to 4%, and the recommended 500 eV by about 1% at most. Leaving out the Born charges' forces lowered it by 2 to 6%. VASP's force constants, with our own sum, gave 7% more in one cell. Twice the atoms moved GeSe₂'s by −1 ± 3%.", "at_300_k_w_per_m_k": 0.178, "its_standard_error_over_the_cells": 0.005, "by_cell_at_300_k_w_per_m_k": {"1": 0.178, "2": 0.169, "3": 0.204, "4": 0.168, "5": 0.176, "6": 0.175}, "thermal_diffusivity_at_300_k_mm2_per_s": 0.132, "by_temperature_w_per_m_k": {"100 K": 0.147, "150 K": 0.162, "200 K": 0.171, "250 K": 0.175, "300 K": 0.178, "400 K": 0.181, "500 K": 0.183, "600 K": 0.184}}, "minimum_thermal_conductivity": {"method": "Cahill and Pohl's formula, for comparison, with the speeds of sound from Voigt's averages of VASP's r²SCAN+rVV10 elastic constants. For those a learned potential proposed how the ions follow a strain.", "known_error": "It reads high. For about 35 chalcogenides, the value at 300 K was a median 1.3 times the measured one, and 1.1 to 2.1 for eight in ten. Such cells' Young's moduli average about 14% under the measured ones, so the speeds are probably a little low.", "longitudinal_and_transverse_speeds_km_per_s": [3.11, 1.8], "at_300_k_w_per_m_k": 0.4, "at_high_temperature_w_per_m_k": 0.41}, "thermodynamics": {"method": "Our harmonic sums over the same r²SCAN+rVV10 modes of our DFT code, at constant volume.", "known_error": "They weren't checked against measurements. They leave out anharmonicity, expansion, the glass transition and the configurational entropy.", "heat_capacity_j_per_g_k": {"100 K": 0.227, "150 K": 0.293, "200 K": 0.335, "250 K": 0.361, "300 K": 0.378, "400 K": 0.398, "500 K": 0.407, "600 K": 0.413}, "vibrational_entropy_at_300_k_j_per_k_and_mole_of_atoms": 31.8, "zero_point_energy_mev_per_atom": 41.0}, "vibrations": {"method": "Our sums over the same harmonic r²SCAN+rVV10 modes and Allen–Feldman diffusivities of our DFT code, with the cells pooled. A participation ratio is 1 where all atoms share a mode's energy equally.", "known_error": "They weren't checked against measurements. In four cells of various glasses, VASP's wavenumbers agreed within about 5 cm⁻¹ (root mean square). So small a cell describes the lowest band poorly, and overstates a localised mode's participation ratio.", "columns": ["per cent of the modes", "their mean diffusivity in mm²/s", "per cent of the conductivity at 300 K", "their mean participation ratio at Γ", "per cent of the infrared intensity at Γ, by the Born charges of cells 2, 3, 4 and 5"], "by_wavenumber_per_cm": {"0 to 50": [7.8, 0.436, 29.0, 0.32, 0.5], "50 to 100": [18.2, 0.224, 34.7, 0.36, 2.4], "100 to 150": [18.1, 0.137, 20.6, 0.38, 3.3], "150 to 200": [9.5, 0.065, 5.0, 0.25, 3.2], "200 to 250": [9.4, 0.025, 1.9, 0.12, 4.9], "250 to 300": [4.5, 0.019, 0.6, 0.1, 8.3], "300 to 350": [5.1, 0.02, 0.7, 0.08, 15.5], "350 to 400": [10.4, 0.053, 3.6, 0.14, 36.6], "400 to 450": [9.6, 0.052, 3.1, 0.13, 18.6], "450 to 500": [5.7, 0.021, 0.7, 0.08, 5.8], "500 to 550": [1.6, 0.003, 0.0, 0.04, 0.9], "550 to 600": [0.1, 0.0, 0.0, 0.02, 0.0]}}, "dielectric_response": {"method": "Perturbation theory in r²SCAN+rVV10 by our DFT code, on one shifted k-point, with the ions' part from the harmonic modes at Γ. One soft mode can dominate that part in a cell, so these are medians over cells 2, 3, 4 and 5.", "known_error": "These weren't checked against measurements, and defect levels in a quenched cell's gap can inflate them. In 99 chalcogenide cells the electronic constant was a median 6% above that of a method in VASP, and the static one 9%. In cells 2, 4 and 5, the program warned that the k-points may be too few for this response.", "electronic_dielectric_constant": 7.64, "static_dielectric_constant": 9.94, "mean_born_charges_e": {"As": -0.41, "Se": -1.38, "Si": 1.51}}, "run_times": ["r²SCAN+rVV10 relaxation, perturbation theory and Allen–Feldman sums in our DFT code, 2 runs (97 to 103 atoms): 562 to 730 s each on 16 vCPUs (AMD EPYC).", "r²SCAN+rVV10 relaxation, perturbation theory with a field and Allen–Feldman sums in our DFT code, 4 runs (97 to 103 atoms): 592 to 788 s each on 16 vCPUs (AMD EPYC)."]}